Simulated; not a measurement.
{"property": "core-level binding energies and their shifts (XPS)", "surface": "hydroxylated wurtzite ZnO(0001), with 5.6 bridging OH per nm²", "species": "What this step leaves on the surface.", "step": "Co-reactant's ligand exchange, on hydroxylated wurtzite ZnO(0001), with 5.6 bridging OH per nm²: first GaEt₃ binds at O–H and loses Et as C₂H₆; and in this step H₂O replaces the grafted group's Et with OH, releasing C₂H₆", "equation": "O–GaEt₂* + H₂O → O–GaEt(OH)* + C₂H₆", "notation": "A star marks what is bound to the surface. The atoms before a grafted atom count the surface's hydrogens that its ligands have taken, and it may be bonded to more. Et is ethyl.", "molecules": ["GaEt₃, triethylgallium (TEGa)", "H₂O, water", "C₂H₆, ethane"], "structure_from": "r²SCAN+rVV10 in our DFT code relaxed it, after a search with a learned potential. In that functional the step's energy is -1.23 eV, where a negative one is downhill. That doesn't show that the step occurs, and the product may have lower forms.", "series": ["Core levels after a step on several surfaces: first GaEt₃ binds at X–H and loses Et as C₂H₆; and in this step H₂O replaces the grafted group's Et with OH, releasing C₂H₆, changing the surface", "Core levels after a step on hydroxylated wurtzite ZnO(0001), with 5.6 bridging OH per nm²: first MEt₃ binds at O–H and loses Et as C₂H₆; and in this step H₂O replaces the grafted group's Et with OH, releasing C₂H₆, changing the central atom M", "Core levels after a step on hydroxylated wurtzite ZnO(0001), with 5.6 bridging OH per nm²: first GaL₃ binds at O–H and loses L as HL; and in this step H₂O replaces the grafted group's L with OH, releasing HL, changing the ligand L"], "slab": "The slab was cut from the bulk crystal, with 4 bilayers, of which the lowest 2 are held. It has one OH for every two top Zn, at places that were sought with the learned potential PET-MAD and ranked in r²SCAN+rVV10. Its back has H on half of the O, which fills its bands. Here its cell has 55 O, 48 Zn, 17 H, Ga and 2 C in all, on 1.08 nm², which makes 0.92 of the added species per nm². The slab is undoped, so the field of the crystal's spontaneous polarisation isn't screened by carriers.", "definition": "A binding energy is the energy that takes one electron out of that atom's core shell, with the other electrons relaxed and the nuclei held, as in the main line of an X-ray photoelectron spectrum (XPS). It counts from the clean face's vacuum level, with the substrate's own lines held where they are on the clean face, as spectra are aligned in practice. A measured spectrum counts from the sample's Fermi level, and so lies several eV lower, so it's the distances between the lines here, the substrate's included, that compare with one. A shift is this line less the other, so that a positive one is a higher binding energy. Its initial-state part is the change in the depth of the shell's Kohn–Sham level without a hole, and its final-state part is the rest, which is negative where the hole is better screened. Satellites, multiplets and vibrations are left out.", "method": "Plane-wave PAW DFT in VASP 6.6.1, in r²SCAN, HSE06 and PBEsol, all on that one structure, with a cutoff of 450 eV, real-space projectors, Gaussian smearing of 0.05 eV, the Γ point, and the Coulomb kernel cut off across the vacuum. The PAW files are O, Zn, H, Ga_d and C. Each energy is the difference of two self-consistent total energies, with and without the hole (ΔSCF). The hole is spherical and has no spin, and the rest of the core is frozen. The runs have no spin. The electron leaves the slab. Our own classical correction turns the thin slab, with a hole in every cell, into a thick solid with one hole. It treats the hole as a charge in a layered dielectric (after Komsa and Pasquarello, Phys. Rev. Lett. 110, 095505, 2013), whose permittivity is the slab's own answer to a field in r²SCAN. With a hole the bands' fillings are held, with few or no empty bands, so VASP's warnings of too few bands and of their order are expected. The energy is minimised until a step gains under 3 meV, or for at most 16 steps (twice, if those still gain over 30), in PBEsol from the ground state's orbitals, and then in each other functional from the last one's. That aims at the state which grows out of the ground state, though where the hole pulls an empty level down, electrons can drift into it. Charges are Bader's, from critic2, and count the hole's own. They're only a rough guide to a shift, since a hole makes its atom's basin swell, and the border between two atoms of one element moves easily. So a species' gain of Bader electrons overstates what the hole draws from the slab, most of all where its atom is bonded to the surface. A bond here is a distance within about 0.4 Å of the sum of two covalent radii.", "scale": "The calculation gives only differences, so each functional is made to match one measured line of each element, which no shift depends on: Ga 2p3/2 at 1116.4 eV from the Fermi level in gallium (as given by the X-Ray Data Booklet), with HSE06 made to match r²SCAN on GaMe3 gas instead; O 1s at 539.9 eV in H2O gas (as given by Ozaki et al., 2016); C 1s at 290.84 eV in CH4 gas (as given by Wang and Chong, 2025); Zn 2p3/2 at 1021.8 eV from the Fermi level in zinc (as given by the X-Ray Data Booklet), with HSE06 made to match r²SCAN on ZnMe2 gas instead. ", "known_errors": "Our lab check was on OH, water and small molecules on oxides, half of them on TiO₂. r²SCAN missed 14 measured shifts between two lines of one element in one sample by 0.30 eV on average, or 11% of their mean size (HSE06 by 0.31 eV and PBEsol by 0.29 eV), and by 1.1 at most, and had the right sign in 14 of the 14 of 0.2 eV or more. It missed 4 distances between lines of unlike elements by 0.34 eV on average, or 0.16% (HSE06 by 0.26 eV and PBEsol by 0.53 eV), and by 0.5 at most. That met our own marks. It had no case like this one, with such a species on this sort of substrate, so these values' errors may be larger. The scale of Ga and Zn is set in a metallic crystal, and carries over to other materials less well. On such scales r²SCAN's binding energies of gases were off from measurements by -0.1 to +0.1 eV for Sn, -1.2 to -0.3 eV for Ti, -1.1 to -0.3 eV for Cr, +0.3 to +0.4 eV for Fe and +0.2 to +0.9 eV for Co (at most 0.3%), and no other element was tested. A distance between such a line and another element's has that error too, and shifts between like compounds should be surer. On the molecules by which we chose the PAW files, r²SCAN's shifts differed on average from those of all-electron PySCF, whose whole core relaxes, by 0.04 eV for Ga (2%; 4 molecules; 0.29 eV in the final-state part alone), 0.03 eV for O (2%; 8 molecules; 0.05 eV in the final-state part alone), 0.05 eV for C (1%; 10 molecules; 0.03 eV in the final-state part alone) and 0.14 eV for Zn (6%; 3 molecules; 0.29 eV in the final-state part alone). In tests on a few insulators and semiconductors, a line moved by 0.03 eV on average and 0.16 at most with the holes twice as far apart, at the same coverage (21 holes, in PBEsol); by 0.03 eV on average and 0.10 at most with a thicker slab (9 holes, in PBEsol); by 0.01 eV on average and 0.08 at most with a finer k-mesh (15 holes, in PBEsol); by 0.03 eV on average and 0.13 at most with a cutoff of 600 eV and exact projectors (9 holes, in r²SCAN). Between our thin slabs of one compound, the distance of the substrate's own lines from each other varies by up to about 0.4 eV (0.7 in SrTiO₃). No shift of a surface species from a free molecule was checked against measurements, and such a one also has the error of the face's vacuum level. The lines are for this coverage, and include the field of the species in the other cells. In three PBEsol tests outside metals, a quarter of the coverage moved a line by 0.14 to 0.37 eV, or 14 to 27% of the species' change to the vacuum level. A line also depends on its structure: bonds 0.02 Å shorter moved one molecule's Hf 4f by 0.22 eV.", "not_calculated": "The lines of 1 further sort of atom in or beside the species.", "substrate": {"about": "Its own lines are of a hole on one atom near the clean slab's middle, which is only 5 Å under its outermost atoms, moved by their initial-state shifts to the mean of that element's atoms there.", "doubt": "This polar slab has a field of its own, which tilted the inner levels by about 0.14 eV a bilayer in a PBEsol test of one ending. That lowers the top's lines against the substrate's own by roughly 0.2 eV, which isn't taken out, and can be most of a shift.", "binding_energy_eV": {"Zn 2p3/2": {"r²SCAN": 1024.07, "HSE06": 1024.06, "PBEsol": 1024.09}, "O 1s": {"r²SCAN": 533.28, "HSE06": 533.11, "PBEsol": 533.52}}, "standard_deviation_of_those_atoms'_levels_in_r²SCAN_eV": {"Zn": 0.13, "O": 0.07}, "electronic_permittivity_in_the_slab's_middle_in_r²SCAN": 4.6, "change_of_the_vacuum_level_from_the_clean_face's_in_r²SCAN_eV": 0.89}, "lines": [{"line": "Ga 2p3/2", "atom": "Ga1", "which_is": "Ga in C2H6GaO, bonded to O and C, and to 2 O of the surface", "atoms_like_it_with_itself": 1, "bond_lengths_ang": {"O": [1.91], "C": [1.96], "surface O": [1.81, 1.95]}, "height_over_the_clean_face's_outermost_heavy_atom_ang": 1.3, "binding_energy_eV": {"r²SCAN": 1120.18, "HSE06": 1120.22, "PBEsol": 1120.08}, "shifts": [{"from": "free GaEt3's Ga bonded to 3 C", "eV": {"r²SCAN": -2.59, "HSE06": -2.54, "PBEsol": -2.59}, "initial-state_part_in_r²SCAN_eV": -1.86, "final-state_part_in_r²SCAN_eV": -0.73}], "in_r²SCAN": {"bader_charge_without_and_with_the_hole_e": [1.67, 2.0], "species'_gain_of_bader_electrons_with_the_hole": 0.34, "correction_for_the_hole's_images_already_included_eV": 3.3}}, {"line": "O 1s", "atom": "O2", "which_is": "O in C2H6GaO, bonded to H and Ga, and to Zn of the surface", "atoms_like_it_with_itself": 1, "bond_lengths_ang": {"H": [0.96], "Ga": [1.91], "surface Zn": [2.01]}, "height_over_the_clean_face's_outermost_heavy_atom_ang": 0.6, "binding_energy_eV": {"r²SCAN": 534.99, "HSE06": 534.94, "PBEsol": 535.0}, "shifts": [{"from": "the substrate's own line", "eV": {"r²SCAN": 1.71, "HSE06": 1.83, "PBEsol": 1.47}, "initial-state_part_in_r²SCAN_eV": 0.52, "final-state_part_in_r²SCAN_eV": 1.19}, {"from": "free H2O's O bonded to 2 H", "eV": {"r²SCAN": -4.91, "HSE06": -4.96, "PBEsol": -4.9}, "initial-state_part_in_r²SCAN_eV": -1.54, "final-state_part_in_r²SCAN_eV": -3.37}], "in_r²SCAN": {"bader_charge_without_and_with_the_hole_e": [-1.3, -0.83], "species'_gain_of_bader_electrons_with_the_hole": 0.25, "correction_for_the_hole's_images_already_included_eV": 3.14}}, {"line": "C 1s", "atom": "C3", "which_is": "C in C2H6GaO, bonded to 2 H, C and Ga", "atoms_like_it_with_itself": 1, "bond_lengths_ang": {"H": [1.09, 1.09], "C": [1.53], "Ga": [1.96]}, "height_over_the_clean_face's_outermost_heavy_atom_ang": 3.2, "binding_energy_eV": {"r²SCAN": 287.56, "HSE06": 287.6, "PBEsol": 287.69}, "shifts": [{"from": "free GaEt3's C bonded to 2 H, C and Ga", "eV": {"r²SCAN": -1.92, "HSE06": -1.91, "PBEsol": -1.92}, "initial-state_part_in_r²SCAN_eV": -1.01, "final-state_part_in_r²SCAN_eV": -0.91}], "in_r²SCAN": {"bader_charge_without_and_with_the_hole_e": [-0.35, -1.16], "species'_gain_of_bader_electrons_with_the_hole": 0.22, "correction_for_the_hole's_images_already_included_eV": 3.62}}, {"line": "C 1s", "atom": "C4", "which_is": "C in C2H6GaO, bonded to 3 H and C", "atoms_like_it_with_itself": 1, "bond_lengths_ang": {"H": [1.09, 1.09, 1.09], "C": [1.53]}, "height_over_the_clean_face's_outermost_heavy_atom_ang": 3.8, "binding_energy_eV": {"r²SCAN": 288.53, "HSE06": 288.56, "PBEsol": 288.54}, "shifts": [{"from": "free GaEt3's C bonded to 3 H and C", "eV": {"r²SCAN": -1.79, "HSE06": -1.78, "PBEsol": -1.8}, "initial-state_part_in_r²SCAN_eV": -0.93, "final-state_part_in_r²SCAN_eV": -0.86}], "in_r²SCAN": {"bader_charge_without_and_with_the_hole_e": [0.03, -1.1], "species'_gain_of_bader_electrons_with_the_hole": 0.15, "correction_for_the_hole's_images_already_included_eV": 3.74}}, {"line": "O 1s", "atom": "O5", "which_is": "surface O bonded to H and Zn, and to Ga of the species", "atoms_like_it_with_itself": 1, "bond_lengths_ang": {"H": [0.97], "Zn": [2.01], "species Ga": [1.95]}, "height_over_the_clean_face's_outermost_heavy_atom_ang": 0.5, "binding_energy_eV": {"r²SCAN": 534.85, "HSE06": 534.79, "PBEsol": 534.86}, "shifts": [{"from": "the substrate's own line", "eV": {"r²SCAN": 1.57, "HSE06": 1.67, "PBEsol": 1.34}, "initial-state_part_in_r²SCAN_eV": 0.43, "final-state_part_in_r²SCAN_eV": 1.14}], "in_r²SCAN": {"bader_charge_without_and_with_the_hole_e": [-1.31, -0.85], "correction_for_the_hole's_images_already_included_eV": 3.16}}, {"line": "Zn 2p3/2", "atom": "Zn6", "which_is": "surface Zn bonded to 3 O, and to O of the species", "atoms_like_it_with_itself": 1, "bond_lengths_ang": {"O": [1.93, 1.95, 1.97], "species O": [2.01]}, "height_over_the_clean_face's_outermost_heavy_atom_ang": -1.4, "binding_energy_eV": {"r²SCAN": 1024.01, "HSE06": 1024.04, "PBEsol": 1023.99}, "shifts": [{"from": "the substrate's own line", "eV": {"r²SCAN": -0.06, "HSE06": -0.02, "PBEsol": -0.1}, "initial-state_part_in_r²SCAN_eV": -0.22, "final-state_part_in_r²SCAN_eV": 0.16}], "in_r²SCAN": {"bader_charge_without_and_with_the_hole_e": [1.28, 1.88], "correction_for_the_hole's_images_already_included_eV": 2.93}}, {"line": "O 1s", "atom": "O7", "which_is": "surface O bonded to 2 Zn, and to Ga of the species", "atoms_like_it_with_itself": 1, "bond_lengths_ang": {"Zn": [1.96, 2.12], "species Ga": [1.81]}, "height_over_the_clean_face's_outermost_heavy_atom_ang": 0.2, "binding_energy_eV": {"r²SCAN": 532.56, "HSE06": 532.45, "PBEsol": 532.79}, "shifts": [{"from": "the substrate's own line", "eV": {"r²SCAN": -0.72, "HSE06": -0.66, "PBEsol": -0.74}, "initial-state_part_in_r²SCAN_eV": -0.91, "final-state_part_in_r²SCAN_eV": 0.19}], "in_r²SCAN": {"bader_charge_without_and_with_the_hole_e": [-1.28, -0.79], "correction_for_the_hole's_images_already_included_eV": 3.11}}, {"line": "O 1s", "atom": "O8", "which_is": "surface O bonded to H and 2 Zn", "atoms_like_it_with_itself": 1, "bond_lengths_ang": {"H": [0.96], "Zn": [2.05, 2.08]}, "height_over_the_clean_face's_outermost_heavy_atom_ang": 0.2, "binding_energy_eV": {"r²SCAN": 534.52, "HSE06": 534.47, "PBEsol": 534.58}, "shifts": [{"from": "the substrate's own line", "eV": {"r²SCAN": 1.24, "HSE06": 1.35, "PBEsol": 1.05}, "initial-state_part_in_r²SCAN_eV": 0.2, "final-state_part_in_r²SCAN_eV": 1.04}], "in_r²SCAN": {"bader_charge_without_and_with_the_hole_e": [-1.27, -0.81], "correction_for_the_hole's_images_already_included_eV": 3.03}}], "agreement_of_the_functionals": {"shifts_whose_sign_they_agree_on": 8, "shifts_whose_sign_they_disagree_on": 0, "other_shifts_within_0.1_eV_of_zero_in_one_or_more": 1, "their_mean_span": "0.14 eV, or 8% of the shifts' mean size"}, "clean_face's_top_atoms'_binding_energies_in_r²SCAN_eV": ["O bonded to H and 3 Zn, 0.0 Å deep: 534.63", "Zn bonded to 5 O, 1.1 Å deep: 1024.53", "Zn bonded to 4 O, 1.4 Å deep: 1024.38", "O bonded to 4 Zn, 1.7 Å deep: 533.29", "O bonded to 4 Zn, 2.1 Å deep: 533.06"], "structure": {"about": "In Å, with z along the outward normal. The atoms with lines are numbered, and the rest of the species and the slab's nearest atoms follow.", "cell_ang": [[11.174, 0.0, 0.0], [-5.587, 9.677, 0.0], [0.0, 0.0, 26.0]], "atoms": ["Ga1 0.00 0.00 0.00", "O2 -1.50 0.96 -0.70", "C3 0.02 -0.16 1.95", "C4 -1.33 -0.63 2.50", "O5 -0.44 -1.74 -0.76", "Zn6 -1.12 0.96 -2.68", "O7 1.26 0.75 -1.06", "O8 0.34 -4.74 -1.10", "H -1.33 -0.73 3.59", "H -2.13 0.07 2.24", "H -1.61 -1.60 2.08", "H 0.81 -0.86 2.24", "H 0.29 0.80 2.38", "H -2.38 0.64 -0.50", "H 0.66 -5.36 -0.44", "H -0.17 -2.55 -0.30", "O -0.16 2.51 -3.30", "O -0.11 -0.58 -3.32", "Zn 1.72 -0.47 -2.53", "O -3.01 0.85 -3.23", "Zn -1.07 -2.14 -2.63", "Zn 1.58 -3.94 -2.53", "Zn -1.00 -5.30 -2.58", "Zn 1.57 2.48 -2.26", "O -0.18 -3.70 -3.38", "O 2.79 1.10 -3.18", "O -4.90 1.07 -1.32", "H -5.09 1.15 -0.38", "Zn -4.07 -0.71 -2.49", "Zn -2.95 0.93 -5.18", "O -2.91 4.13 -3.00", "O -5.73 2.77 -3.31", "Zn -0.15 -0.62 -5.25", "Zn -3.93 2.46 -2.62", "O -1.11 0.99 -5.87", "Zn -0.14 2.58 -5.24", "Zn -0.96 4.14 -2.61", "O 0.58 4.13 -1.25"]}, "run_times": ["the ground state of a slab in VASP, in PBEsol and then r²SCAN and then HSE06, with its answer to a field (123 atoms): 2,000 s on 16 vCPUs (Intel Xeon).", "a core hole of a slab in VASP, in PBEsol and then r²SCAN and then HSE06, 8 runs (123 atoms): 1,061 to 1,933 s each on 16 vCPUs (AMD EPYC, Intel Xeon)."]}